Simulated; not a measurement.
{"formula": "La2Be2O5", "space_group": "C2/c", "property": "band gap", "method": {"name": "HSE06, without phonons or spin–orbit coupling, but for the values that name the coupling", "program": "dft"}, "notes": ["Coordinates of k are in the reciprocal axes of the conventional cell."], "structure": {"cell": {"a": 7.533, "b": 7.35, "c": 7.432, "beta": 91.55}, "sites": [["La", "8f", 0.2369, 0.4646, 0.6957], ["Be", "8f", 0.0306, 0.2175, 0.9696], ["O", "4a", 0, 0, 0], ["O", "4c", 0.25, 0.25, 0], ["O", "4e", 0, 0.7492, 0.25], ["O", "8f", 0.0982, 0.3434, 0.4167]], "relaxed_in": "r²SCAN", "starting_structure": "a calculated one from the Materials Project"}, "values": {"band_gap_eV": 5.67, "gap_type": "indirect", "valence_top_at": "Γ", "conduction_bottom_at": "zone-boundary point k = (0.5, 0.5, 0)", "least_direct_gap_eV": 5.7, "least_direct_gap_at": "Γ", "band_gap_with_spin_orbit_eV": 5.68}, "ground_state": {"method": "r²SCAN", "program": "dft", "energy_above_hull_meV_per_atom": 10, "band_gap_eV": 4.44, "magnetic_order": "none"}, "notes_on_the_results": {"notes": ["The gap with spin–orbit coupling is HSE06's, plus the 0.01 eV that the coupling adds to the gap in r²SCAN on this structure."], "on_the_method": {"known_error": "In our tests on crystals other than halides to which it gave 4 to 6 eV, HSE06 missed 14 measured band gaps by 0.4 eV on average, nearly always too narrow, and 28 edges of absorption by as much, either way."}}, "run_times": {"this_property": ["HSE06 single point with band energies (18 atoms, 30 k-points, bands at 5 k-points): 11 s on 16 vCPUs (AMD EPYC).", "r²SCAN+SOC single point with band energies (18 atoms, 45 k-points, with a search for the band edges over many further k-points): 19 s on 16 vCPUs (AMD EPYC).", "Together these used 8.0 vCPU-minutes.", "Of these, the runs added for a study of the band edges with spin–orbit coupling (methods run: r²SCAN+SOC) used 5.1 vCPU-minutes.", "A calculation may also rest on runs that weren't added for it."]}}